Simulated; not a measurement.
{"formula": "MgS", "space_group": "Fm-3m", "property": "relaxed structure and ground state", "method": {"name": "r²SCAN+D4", "program": "dft", "in_general": "The crystal is relaxed with density functional theory in a plane-wave PAW code, using r²SCAN+D4, with spin. That is r²SCAN, a meta-GGA functional, with the D4 correction for dispersion forces. DFT starts from a learned potential's guess (PET-MAD or PET-OMat) where that lies near the starting structure, and from the starting structure too where the guess goes far. A few collinear magnetic orders are tried wherever a moment survives, and the relaxation keeps the starting symmetry unless such an order lowers it. All this is at 0 K, for perfectly ordered crystals, without zero-point energy, spin–orbit coupling or a Hubbard U. D4 adds an attraction between pairs of atoms, whose strength goes by their elements, their numbers of neighbours and their estimated charges, and a term for triples. For many elements the pairs' strength can change abruptly with the number of neighbours, which put steps of up to 40 meV per atom in the energies of their measured crystals as we scaled the cells. Such steps turned up with Be, Na, Mg, K, Ca, Cr, Mn, Fe, Co, Ni, Rb, Sr, Tc, Ru, Pd, In, Sn, Cs, Ba, Eu, Re, Os, Tl and Pb, though seldom with some of them. Smaller ones, of up to about 7 meV per atom, also turned up with some of the other elements, most often Mo and W."}, "notes": ["The dispersion term of r²SCAN+D4 can change abruptly with an atom's number of neighbours. As we scaled measured crystals' cells, this put steps of up to 29 meV per atom in the energies of some with Mg. We didn't check this crystal or its elements' references for such a step. One could make its cell and energy wrong."], "values": {"volume_Å3_per_atom": 17.41, "density_g_per_cm3": 2.69, "formation_energy_eV_per_atom": -1.722, "band_gap_eV": 3.49, "least_direct_gap_eV": 4.73, "magnetic_order": "none"}, "structure": {"cell": {"a": 5.184}, "sites": [["Mg", "4a", 0, 0, 0], ["S", "4b", 0.5, 0.5, 0.5]], "relaxed_in": "r²SCAN+D4", "starting_structure": "a measured one from the Crystallography Open Database", "before_relaxation": {"space_group": "Fm-3m", "cell": {"a": 5.203}, "sites": [["Mg", "4a", 0, 0, 0], ["S", "4b", 0.5, 0.5, 0.5]]}}, "measured": ["Measured at an unlisted temperature: a = 5.203 Å (Wyckoff, Crystal Structures, volume 1, 1963; COD 9008672). The relaxed volume is 1.1% smaller."], "notes_on_the_results": {"notes": ["Relaxed MgS: space group Fm-3m, 2 atoms in the primitive cell, 17.41 Å³ per atom, 2.69 g/cm³", "Neighbours: Mg has 6 S at 2.59 Å [MgS₆ octahedron]. S has 6 Mg at 2.59 Å. The shortest Mg–Mg distance is 3.67 Å.", "Formation energy: −1.722 eV per atom, from hcp Mg (space group P6_3/mmc) and orthorhombic S₈ (space group Fddd).", "Magnetism: no moments survive from a start with parallel spins.", "Band gap (r²SCAN+D4): 3.49 eV, indirect, from Γ to X. The least direct gap is 4.73 eV, at Γ."]}, "run_times": {"this_calculation": ["r²SCAN+D4 single point, 2 runs (2 atoms): 2 s (6×6×6 k-mesh, spin-polarised) and 3 s (10×10×10 k-mesh) on 4 vCPUs (Intel Xeon).", "r²SCAN+D4 relaxation (2 atoms, 6×6×6 k-mesh, 4 steps): 6 s on 4 vCPUs (Intel Xeon).", "r²SCAN+D4 single point with band energies, 3 runs (2 atoms, 7×7×7 k-mesh): from 1 s (bands at 18 k-points) to 5 s (bands at 68 k-points) on 4 vCPUs, summing to 9 s.", "Together these used 80 vCPU-seconds."]}}